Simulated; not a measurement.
{"formula": "CaMg(AsO4)F", "space_group": "C2/c", "property": "lattice thermal conductivity", "of": {"temperature_K": 600}, "method": {"name": "the phonons' Boltzmann equation with three-phonon, four-phonon and isotope scattering, and wave-like tunnelling between branches, on forces from r²SCAN", "program": "The DFT code, phono3py 4.13 and FourPhonon 1.3, with our own scripts for the force constants", "known_error": "In our tests near 300 K, some in PBEsol, crystals that were too anharmonic for this method or had imaginary modes came out at 0.3 to 4 times the measured value."}, "notes": ["An element's sites are numbered in the order in which the structure lists them.", "Wavevectors q are in the reciprocal axes of the conventional cell. After ≡ comes the shortest equivalent one.", "The remaining notes are on the crystal's structure and ground state.", "The gap in r²SCAN is typically 20 to 30% too narrow, by our tests."], "caution": "Some of these results are doubtful; see the notes after them.", "structure": {"cell": {"a": 6.698, "b": 8.944, "c": 7.066, "beta": 113.42}, "sites": [["Ca", "4e", 0, 0.3322, 0.25], ["Mg", "4a", 0, 0, 0], ["As", "4e", 0, 0.6787, 0.25], ["O", "8f", 0.1133, 0.2151, 0.6203], ["O", "8f", 0.179, 0.438, 0.9231], ["F", "4e", 0, 0.0818, 0.25]], "relaxed_in": "r²SCAN", "starting_structure": "a measured one from the Crystallography Open Database"}, "values": {"conductivity_W_per_m_K": null}, "ground_state": {"method": "r²SCAN", "program": "dft", "energy_above_hull_meV_per_atom": 0, "magnetic_order": "none"}, "notes_on_the_results": {"notes": ["The conductivity isn't settled, since at 600 K the calculated widths of its phonons are on average 8.5% of their frequencies, and we trust this perturbation theory only up to 8%. The fitted force constants give no imaginary phonon.", "The solution itself came to 1.59 W/(m K), as a mean over directions. That and the figures below may be far off, and count as no values. In our tests, crystals that were too anharmonic mostly came out at 0.4 to 0.9 times their measured conductivities, but CuI at 4 times. The force constants were fitted to the forces in 86 randomly displaced supercells, with Born charges found by perturbation theory with r²SCAN.", "By direction, the solution came to 1.61 W/(m K) along a, 1.59 along b and 1.52 along c, and its principal values are 1.51, 1.59 and 1.66. The lowest lies 9° from c.", "The heat capacity is 3.12 MJ/(m³ K). In displacements as large as classical thermal motion's, the cubic forces are 22% of the harmonic ones. The strongest bonds set that figure, which says little of a loosely held atom. Over all the modes, most of which carry little heat, the phonons' widths are on average 8.5% of their frequencies. Four-phonon collisions make 27% of the scattering of those that carry the heat.", "Half of the heat is carried by phonons below 119 cm⁻¹, and nine tenths below 441, in a spectrum that reaches 892 and whose widest gap runs from 619 to 798. Half is carried by free paths of over 1.0 nm, in modes that hold 3.9% of the heat capacity. Half is carried by phonons that are faster than 2.5 km/s, and half by those that live longer than 0.45 ps. These medians follow whichever modes still carry the heat, so more scattering can raise them.", "By frequency, in steps of 100 cm⁻¹ from zero, the shares of the heat are 42, 25, 11, 8, 7 and 4%, with 3% above 600. By branch, counted from the lowest at each wavevector, the first 6 carry 13, 19, 9, 6, 5 and 2%, and the other 42 together 46%.", "These are the 8 modes with the largest shares of the heat on this mesh of 490 wavevectors, each with its number of equivalent wavevectors, its frequency, speed and lifetime, and their joint share: branch 2 at q = (0, 0, 1/7), ×2, 28 cm⁻¹, 4.3 km/s, 11 ps, 3.8%; branch 2 at q = (0, 1/5, 0), ×2, 28 cm⁻¹, 3.7 km/s, 6.5 ps, 1.9%; branch 2 at q = (1/7, 1/5, 0), ×4, 48 cm⁻¹, 4.3 km/s, 2.7 ps, 1.8%; branch 3 at q = (0, 1/5, 0), ×2, 57 cm⁻¹, 7.5 km/s, 1.1 ps, 1.2%; branch 2 at q = (0, 1/5, 1/7), ×4, 40 cm⁻¹, 3.7 km/s, 2.4 ps, 1.2%; branch 3 at q = (1/7, 0, 0), ×2, 55 cm⁻¹, 6.9 km/s, 1.2 ps, 1.1%; branch 2 at q = (1/7, 0, 0), ×2, 28 cm⁻¹, 3.7 km/s, 3.7 ps, 1.0%; branch 2 at q = (1/7, 1/5, −1/7), ×4, 44 cm⁻¹, 3.9 km/s, 2.0 ps, 1.0%. The modes nearest Γ also stand for the longer waves that the mesh misses, so their shares, and those of the lowest frequencies, depend on the mesh. The four-phonon rates are sampled at random, so the lifetime and share of a mode that is scattered mostly that way can be far off.", "It would be 26% higher without four-phonon scattering, the same with one isotope of each element, and 1% lower by relaxation times, which treat every collision as resisting the flow. Tunnelling between modes gives 49% of it, or 0.78 W/(m K), which is left out of the shares of the heat above. Our own correction for the longest sound waves, which phono3py's mesh samples poorly, gives 5% of the conductivity. In grains of 100 nm, whose walls scatter every phonon, it is 1.55 W/(m K), or 97% as much. Of the heat in those grains, tunnelling aside, half is carried below 127 cm⁻¹ and nine tenths below 453, and the lowest three branches carry 38%. With the bulk crystal's tunnelling, the conductivity within such a grain is 1.57 W/(m K) along a, 1.56 along b and 1.48 along c. Tunnelling isn't calculated again for the mean values without four-phonon scattering, with one isotope of each element and in grains, but is held at 0.78 W/(m K).", "By the fitted force constants, the lowest optical mode at Γ is 54 cm⁻¹, with 61% of its kinetic energy on Ca and 31% on O (24% on O2); and the lowest mode of the waves that double the cell, at the zone-boundary point q = (1, 0, 0) ≡ (0, 1, 0), is 62 cm⁻¹, moving the atoms mostly along c, with 80% of its kinetic energy on Ca and 10% on As.", "At 600 K its phonons are strongly damped. Heat then also shifts their frequencies, which is left out, and can change the value by a third or more.", "A separate calculation of its harmonic spectrum, by frozen waves, found no imaginary mode at its own wavevectors."]}, "run_times": {"this_property": ["Drawing of randomly displaced supercells: 2 s on 4 vCPUs (Intel Xeon).", "r²SCAN single point, 70 runs: from 9 s (80 atoms, 4 k-points) to 34 s (80 atoms, 6 k-points) on 16 vCPUs (AMD EPYC), summing to 15 min.", "r²SCAN single point, 20 runs: from 20 s to 41 s (both of those: 64 atoms, 4 k-points) on 4 vCPUs (AMD EPYC), summing to 9.8 min.", "r²SCAN DFPT permittivity and Born charges with their ground state (16 atoms, 48 k-points, further k-points of its own for the field's response): 12 s on 16 vCPUs (AMD EPYC).", "phono3py and FourPhonon, phonon Boltzmann transport with three-phonon scattering and randomly sampled four-phonon processes, after a fit of force constants to given forces (16 atoms, 490 three-phonon q-points): 7.7 min on 16 vCPUs (AMD EPYC).", "Together these used 6.7 vCPU-hours."]}}